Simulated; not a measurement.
{"formula": "Al3Sn(BO3)4", "space_group": "R32", "property": "band gap and magnetic moments under pressure", "method": {"name": "r²SCAN, from cells of slightly less and more volume with the shape and atoms relaxed, at 0 K", "program": "dft", "known_error": "In our tests of r²SCAN on nine mostly stiff crystals without moments, the gap's dE/d ln V was on average 1.0 eV from the measured one and its dE/dP 7 meV per GPa, though a soft crystal's error per GPa can be many times that, and those tests say nothing of a magnet's slopes."}, "notes": ["The slopes leave out spin–orbit coupling, which can change them.", "The remaining notes are on the crystal's structure and ground state.", "r²SCAN can choose the wrong magnetic order, or give one to a crystal that really has none."], "caution": "Some of these results are doubtful; see the notes after them.", "structure": {"cell": {"a": 9.305, "c": 7.185}, "sites": [["Al", "9d", 0.5569, 0, 0], ["Sn", "3a", 0, 0, 0], ["B", "3b", 0, 0, 0.5], ["B", "9e", 0.4446, 0, 0.5], ["O", "9e", 0.5918, 0, 0.5], ["O", "9e", 0.8515, 0, 0.5], ["O", "18f", 0.0335, 0.2185, 0.1867]], "relaxed_in": "r²SCAN", "starting_structure": "a calculated one from the Alexandria database"}, "values": {"gap_slope_with_pressure_meV_per_GPa": 1.8, "gap_slope_with_log_volume_eV": -0.34, "least_direct_gap_slope_with_log_volume_eV": -0.37, "log_moment_slope_with_log_volume": null, "hydrostatic_bulk_modulus_GPa": 190}, "ground_state": {"method": "r²SCAN", "program": "dft", "energy_above_hull_meV_per_atom": 56, "band_gap_eV": 0.37, "band_gap_with_spin_orbit_eV": 0.37, "magnetic_order": "antiferromagnetic"}, "notes_on_the_results": {"notes": ["With 1% less and more volume (steps of 0.01 in ln V), and the shape and atoms relaxed, in the same magnetic order, the pressure changes by +1.94 and −1.86 GPa, which is a bulk modulus of 190 GPa. Each 1% of volume changes a by 0.22% and c by 0.55%.", "The r²SCAN gap changes by +3 meV when squeezed and by −3 meV when stretched, so dE/d ln V is −0.34 eV and dE/dP is 1.8 meV per GPa.", "The least direct gap changes by +4 meV when squeezed and by −4 meV when stretched, so its dE/d ln V is −0.37 eV and its dE/dP is 1.9 meV per GPa.", "The moments are too weak for a slope, at 0.047 μB per atom. From the squeezed cell to the stretched one, the integral of the spin density's size is 0.047, 0.047 and 0.047 μB per atom.", "A slope of under 1 eV in the volume is within the method's error, so even its sign is unsure.", "The remaining notes are on the crystal's structure and ground state.", "In r²SCAN, a gap as narrow as this crystal's is often half the real one, or less.", "By the formula's charges, its Sn has a partly filled s shell, so in the real crystal those ions may split into two valences, and have no moments. In our tests the lowest forms of BaBiO₃, SrBiO₃ and BiO₂ had two Bi sites and no moments."]}, "run_times": {"this_property": ["r²SCAN relaxation in a fixed cell, 5 runs (80 atoms, 4×4×4 k-mesh, spin-polarised): from 25 s (1 step) to 64 s (6 steps) on 16 vCPUs (AMD EPYC), summing to 3.9 min.", "r²SCAN single point with band energies, 3 runs (80 atoms, 4×4×4 k-mesh, bands at 24 k-points, spin-polarised): 39 to 59 s each on 16 vCPUs (AMD EPYC), summing to 2.5 min.", "Together these used 1.7 vCPU-hours."]}}